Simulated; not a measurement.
{"formula": "NaCa2ScBr8", "space_group": "P2/m", "property": "spin–orbit splittings at the band edges", "method": {"name": "r²SCAN with spin–orbit coupling", "program": "dft", "known_error": "In our tests on 11 semiconductors with no atom heavier than tellurium, r²SCAN's split-off energies were typically 5% under the measured ones (in Carrier and Wei, arXiv:cond-mat/0403409), while its gaps are usually too narrow, and its spin splittings have had only one test against measurement (Sakano et al., arXiv:1205.3005)."}, "notes": ["The bands, and so the gap, were made self-consistent with spin–orbit coupling, with no atom moved.", "The crystal has an inversion, which with time reversal keeps every level twofold, so no band's spins are split.", "Coordinates of k are in the reciprocal axes of the conventional cell.", "The remaining notes are on the crystal's structure and ground state.", "The gap of a halide in r²SCAN+rVV10 is typically 25 to 35% too narrow, by our tests."], "values": {"r²SCAN_gap_without_the_coupling_eV": 3.38, "r²SCAN_gap_with_the_coupling_eV": 3.24, "valence_top_at": "Γ", "conduction_bottom_at": "zone-boundary point k = (0.5, 0.5, −0.5)", "valence_spin_splitting_meV": 0, "valence_spin_splitting_coefficient_α_eV_Å": 0, "conduction_spin_splitting_meV": 0, "conduction_spin_splitting_coefficient_α_eV_Å": 0}, "structure": {"cell": {"a": 6.369, "b": 8.469, "c": 6.769, "beta": 90.1}, "sites": [["Na", "1a", 0, 0, 0], ["Ca", "2l", 0.5, 0.247, 0.5], ["Sc", "1b", 0, 0.5, 0], ["Br", "2m", 0.2574, 0, 0.3407], ["Br", "2n", 0.2423, 0.5, 0.3297], ["Br", "4o", 0.2357, 0.2754, 0.848]], "relaxed_in": "r²SCAN+rVV10", "starting_structure": "a calculated one from the Alexandria database"}, "ground_state": {"method": "r²SCAN+rVV10", "program": "dft", "energy_above_hull_meV_per_atom": 33, "magnetic_order": "none"}, "notes_on_the_results": {"notes": ["Without the coupling, the conduction edge at the zone-boundary point k = (0.5, 0.5, −0.5) has three levels within 256 meV. With it, the second pair of levels there lies 73 meV higher than the first, and the third 260 meV higher. The closest fit to one threefold level has a split-off energy of 37 meV. That doesn't count as a value, since unrelated levels can fit so small an energy by chance.", "Without the coupling, the valence edge isn't a threefold level that lies clear of the other bands, so it gets no split-off energy."]}, "run_times": {"this_property": ["r²SCAN single point, 2 runs (12 atoms): 12 s (36 k-points) and 24 s (108 k-points) on 4 vCPUs (Intel Xeon).", "r²SCAN single point with band energies (12 atoms, 36 k-points, bands at 75 k-points): 13 s on 16 vCPUs (Intel Xeon).", "r²SCAN single point with band energies (12 atoms, 36 k-points, bands at 24 k-points): 20 s on 4 vCPUs (Intel Xeon).", "r²SCAN+SOC single point with band energies (12 atoms, 36 k-points, with a search for the band edges over many further k-points): 13 s on 16 vCPUs (AMD EPYC).", "Together these used 11 vCPU-minutes."]}}